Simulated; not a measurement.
{"formula": "YRh4B4", "space_group": "P4_2/nmc", "property": "vacancy", "of": {"defect": "Rh vacancy", "charge": 0}, "method": {"name": "r²SCAN supercell, relaxed in a fixed cell", "program": "dft", "known_error": "In 25 pure metals the vacancy's energy was 0.3 eV from the measured one on average and up to 1.1 eV off; no alloy or metallic compound was checked, and of magnetic compounds only two oxides, whose O vacancies were 0.3 and 0.9 eV too high."}, "notes": ["It is in a supercell of 72 atoms that repeats every 10.6 Å.", "In the compound the chemical potential of Rh is at most its element's, and wherever it is lower, the vacancy costs less by as much.", "The remaining notes are on the crystal's structure and ground state.", "A real form can lie above another if it is made at high pressure or temperature. DFT can also misrank two forms, as r²SCAN puts rutile above anatase, and hcp Co above bcc."], "caution": "The crystal's structure or ground state is in some doubt; see the notes after the results.", "structure": {"origin_choice": 2, "cell": {"a": 5.309, "c": 7.416}, "sites": [["Y", "2a", 0.75, 0.25, 0.75], ["Rh", "8g", 0.25, 0.5016, 0.6047], ["B", "8g", 0.25, 0.0799, 0.9003]], "relaxed_in": "r²SCAN", "starting_structure": "a measured one from the Crystallography Open Database"}, "values": {"formation_energy_with_its_atom_put_in_its_element_eV": 2.36, "the_same_with_no_atom_moved_eV": 2.68, "element_as": "fcc Rh (space group Fm-3m)", "change_of_net_moment_muB": 0.0}, "ground_state": {"method": "r²SCAN", "program": "dft", "energy_above_hull_meV_per_atom": 19, "magnetic_order": "none"}, "notes_on_the_results": {"notes": ["Relaxing moves the nearest atoms: 5 B by 0.02 Å inwards on average.", "A learned potential (PET-OMat) gave DFT its first guess, and found no other low minimum by pushing the atoms around this vacancy.", "The remaining notes are on the crystal's structure and ground state.", "Another structure of this formula, one built by analogy with a form of YIr₄B₄, in space group P4_2/n, lies 13 meV per atom below the crystal."]}, "run_times": {"this_property": ["The learned potential PET-OMat, relaxations of a supercell with a vacancy (71 atoms, 1 defect position): 43 s on 16 vCPUs (AMD EPYC).", "r²SCAN relaxation in a fixed cell, 2 runs (3×3×3 k-mesh, 5 steps): 54 s (72 atoms) and 69 s (71 atoms) on 16 vCPUs.", "r²SCAN single point, 5 runs: from 14 s (18 atoms, 768 k-points) to 2.8 min (71 atoms, 192 k-points) on 16 vCPUs (AMD EPYC), summing to 6.5 min.", "r²SCAN single point (18 atoms, 108 k-points): 27 s on 4 vCPUs (AMD EPYC).", "Together these used 2.5 vCPU-hours.", "Its runs, timed or not, include those on the perfect crystal, but not any shared ones behind its element's energy."]}}